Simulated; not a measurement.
{"step": "Ru(CH2CHCHCH2)(PhEt)* → Ru(PhEt)* + CH2CHCHCH2*", "covered_by": "PhEt*, 2 in the cell, or 1.2 a nm²", "abbreviations": {"PhEt": "ethylbenzene, C8H10"}, "face": "Ru(10-15)", "about": "Part of a network of reactions for the thermal atomic layer deposition of Ru on itself. The slab was cut from the crystal at rev-vdW-DF2's lattice (a = 2.711, c = 4.276 Å), and is 7.2 Å thick, with its lowest 50% of atoms held. It has narrow (0001) terraces, between steps of both close-packed sorts. In rev-vdW-DF2's tests of this slab with Cl, CO and an adatom, a finer k-mesh than the energies' moved an energy of adsorption by up to 0.01 eV (0.6%), a wider cell (where the site was the same) by 0.01 eV (0.6%), and more held layers by 0.13 eV (7.0%), where the percentages are of those energies' mean size.", "method": "Plane-wave PAW DFT in our DFT code. rev-vdW-DF2 made the structures and vibrations, from starts that learned potentials proposed, and r²SCAN+rVV10, optB88-vdW and RPBE are single points on those structures. optB88-vdW is close kin to rev-vdW-DF2, so their agreement shows little. RPBE has no dispersion, so it binds large fragments too weakly, to the slab and to each other. A star marks what is adsorbed. Energies are electronic, with no zero-point energy unless they say so. PET-MAD ran with D3 dispersion. The slab is Ru100, with its lowest 50 atoms held, in a cell of 1.69 nm² by 25 Å, with a dipole correction. Its k-mesh is 2×2 shifted for structures and 2×2 shifted for energies, which are extrapolated from a Gaussian smearing of 0.2 eV. Each energy had a search for lower electronic states. rev-vdW-DF2's also tested for a magnet, and the other methods have spin only where it found one. In a bond or a structure the slab's atoms are marked (s) and the layer's (l), and z is from the slab's highest atom under the layer alone. Atoms count as bonded within 1.22 times the sum of their covalent radii plus 0.1 Å, and hollows of different stacking aren't told apart. Wavenumbers are with the slab held still, so by the reduced mass the stretch of a bond to one of its atoms is too low, by up to about half where that atom is much the lighter. The layer is held still too, so the stretch of a heavy atom's bond to one of its light atoms can be several times too low. The layer's copies are spectators, and whatever the equation names is added to them. Every structure has that same count, which stay whole on the slab but are arranged anew, and its energy is taken against the layer alone, as its own search arranged it, which needn't be the lowest way. What is added can squeeze the spectators into the rest of a small cell, which can cost more than on a wide face at this coverage. Only a metal atom that is added, bare or in a complex, may bond to spectators, and not if one of its ligands is their like. Any other bond to one counts as another species, and so as another step. Whether such a layer would form, or last at a process's temperature, isn't tested here. Each reactant and product is at its lowest found, in a cell of its own with the whole layer. But Ru(CH2CHCHCH2)(PhEt)* was sought by landing the free molecule, so a lower form may lie behind a barrier. A path may pass through such a form, and the values still count from the given one.", "the_layer_alone_in_rev-vdW-DF2": {"copies_by_their_bonds": {"C to 1 Ru (×5)": 2}}, "search": "The learned potential PET-MAD began 32 scans, tried tops in 64 further arrangements of the spectators, and refined the lowest. DFT tried 2 of its lowest paths, and a lower one may exist. Moves between sites, of the spectators too, are taken to be faster than the step.", "known_errors": ["Against 15 barriers of small molecules on Ru, Rh, Ir and NiAl, derived from measurements (three are those of functionals that match molecular beams, one of them RPBE), the mean absolute error was 0.41 eV (46% of the mean size) in rev-vdW-DF2, 0.50 (55%) in r²SCAN+rVV10, 0.35 (39%) in optB88-vdW and 0.16 (18%) in RPBE. On average rev-vdW-DF2 put the 7 from the gas 0.56 eV (77%) too low, the 5 splittings on the surface 0.29 eV (31%) too low and the 3 recombinations 0.28 eV (22%) too high. In rev-vdW-DF2, 29 differences between them of over 0.2 eV (0.87 on average) were 58% off, and 86% had the right sign. So rev-vdW-DF2 missed our pass mark (0.2 eV and 25%, with differences under 50% off and 85% right in sign). RPBE met it. Trends between faces are barely tested. No measured case had a halogen, a precursor or a large ligand, or was on Mo or a silicide.", "In all 26 whole reactions that were checked against tabulated enthalpies (of metal halides, carbonyls and RuO₄), all four methods put the way from the gaseous precursor to the film too far uphill, by a mean 1.6 to 1.9 eV a molecule (47% to 57% of the mean size). Their spread doesn't show this error, and how it's shared among the steps is unknown.", "That check is of clean faces. Among spectators only two values were checked, water's binding among O on Ru and CO's barrier to burning among O on Rh (with 0.44 of a layer, against the measured 0.5), and the mean absolute error was 0.18 eV (20% of the mean size) in rev-vdW-DF2, 0.33 (37%) in r²SCAN+rVV10, 0.18 (21%) in optB88-vdW and 0.27 (30%) in RPBE. These are too few for a pass.", "A lower arrangement may exist. A fragment that is no step's reactant has seldom had such a start.", "Of 161 random states and tops on covered faces, a search twice as long from another seed found one lower by over 0.1 eV for 29 (18%), by 1.12 eV at most, and only a higher one for 25. It found one for 1 of the 2 that had none.", "In 14 random cases with no spin in the narrower cells, VASP's r²SCAN+rVV10 gave the saddles' heights over their two ends within 0.008 eV of this program's on average (1.0% of their mean size), and 0.04 eV at worst."], "outcome": "The top is a saddle that was converged on DFT's forces, with a negative curvature along its mode. DFT relaxations from its two sides gave the structures before and after it. Those could stop at 0.05 eV/Å, so either may be a shelf and no true minimum.", "top_above_the_reactants_eV": {"covered": {"r²SCAN+rVV10": 0.79, "optB88-vdW": 0.64, "RPBE": 0.41}}, "top_above_the_free_molecule_eV": {"covered": {"r²SCAN+rVV10": -4.68, "optB88-vdW": -4.22, "RPBE": -1.21, "signs": "agree"}, "clean": {"rev-vdW-DF2": -5.03, "r²SCAN+rVV10": -5.51, "optB88-vdW": -4.98, "RPBE": -2.35}}, "rise_of_the_top_from_the_clean_face_eV": {"r²SCAN+rVV10": 0.83, "optB88-vdW": 0.76, "RPBE": 1.14, "signs": "agree"}, "entrance": "PET-MAD pressed the molecule through the layer onto the slab and lifted it off in several ways, and DFT relaxed only the highest point of the lowest one or two, with the height of its centre held and springs that keep its bonds from stretching far, which can raise it. A point whose layer then moved by over 0.8 Å is passed over, so the easiest way in may be lower. It lay 5.2 Å from the slab, and at -0.34 eV against the free molecule in rev-vdW-DF2. So no clear barrier over the gas was seen, but the potential may hide one further in. The layer moved by up to 0.5 Å in that relaxation, so a point further in may lie higher.", "rates": {"about": "By transition-state theory, at kT/h over the highest in free energy of the top and the two sides, with no tunnelling, diffusion or count of equivalent paths. Where two fragments meet, a constant is per site, and is to be multiplied by both coverages. The adsorbate's atoms vibrate harmonically on a rigid slab, with imaginary modes and those under 50 cm⁻¹ raised to that, which understates the entropy of what is loosely bound. They leave out the layer's own vibrations and the entropy of its arrangements. The products apart have no energy here, so no rise to them is counted.", "°C": [200, 300, 400], "forward": {"rev-vdW-DF2_zero_point_change_to_the_top_eV": 0.0, "rev-vdW-DF2_prefactor_over_the_top_at_300_°C_per_s": "1.6e+13", "log10_rate_constant_per_s": {"rev-vdW-DF2": [5.0, 6.5, 7.5], "r²SCAN+rVV10": [4.8, 6.3, 7.3], "optB88-vdW": [6.4, 7.6, 8.5], "RPBE": [8.8, 9.6, 10.2], "range": [4.0, 3.3, 2.9], "range_without_RPBE": [1.6, 1.3, 1.2]}}, "from_the_gas": {"about": "Of an ideal gas that is trapped at every collision, and then either leaves or takes this step, on 15 sites a nm². It assumes a free way to where the path begins, which may be a ready hole in the layer, so the real chance may be orders of magnitude lower.", "collisions_per_site_and_s_at_10_Pa": [5000.0, 4500.0, 4200.0], "log10_chance_per_collision_if_the_way_in_is_free": {"rev-vdW-DF2": [0.0, 0.0, 0.0], "r²SCAN+rVV10": [0.0, 0.0, 0.0], "optB88-vdW": [0.0, 0.0, 0.0], "RPBE": [0.0, 0.0, 0.0], "range": [0.0, 0.0, 0.0], "range_without_RPBE": [0.0, 0.0, 0.0]}}}, "in_rev-vdW-DF2": {"apart": {"Ru(CH2CHCHCH2)(PhEt)*": "Ru to 5 Ru; C to 1 Ru (×7); C to 2 Ru"}, "along_the_path": {"before": {"eV_against_the_top_on_the_structures_mesh": -0.16, "parting_Ru1–C9_Å": 2.54, "bonded": "Ru to 5 Ru; C to 1 Ru (×4); C to 2 Ru (×2); H to 1 Ru"}, "top": {"eV_against_the_top_on_the_structures_mesh": 0.0, "parting_Ru1–C9_Å": 3.07, "bonded": "Ru to 5 Ru; C to 1 Ru (×3); C to 2 Ru (×3)"}, "after": {"eV_against_the_top_on_the_structures_mesh": -0.29, "parting_Ru1–C9_Å": 3.96, "bonded": "Ru to 5 Ru; C to 1 Ru (×6)"}}, "at_the_top": {"bonds_to_the_slab_Å": {"Ru1–Ru(s)": [2.58, 2.63, 2.64, 2.67, 2.67], "C2–Ru(s)": [2.12], "C5–Ru(s)": [2.4, 2.52], "C7–Ru(s)": [2.11], "C9–Ru(s)": [2.41, 2.43], "C20–Ru(s)": [2.21], "C22–Ru(s)": [2.21, 2.43]}, "own_bonds_Å": {"C2–C5": 1.45, "C5–C7": 1.44, "C7–C9": 1.45, "C12–C16": 1.54, "C16–C19": 1.5, "C19–C20": 1.42, "C20–C22": 1.45, "Ru1–C24": 2.32, "C22–C24": 1.48, "Ru1–C26": 2.15, "C24–C26": 1.42, "Ru1–C28": 2.27, "C19–C28": 1.43, "C26–C28": 1.44}, "bader_charge_e": -0.78, "bader_charges_e": {"Ru1": 0.17, "C2": -0.16, "C5": -0.12, "C7": -0.12, "C9": -0.24, "C12": 0.03, "C16": 0.06, "C19": -0.04, "C20": -0.11, "C22": -0.17, "C24": -0.07, "C26": -0.11, "C28": -0.12}, "work_function_eV": {"the_layer_alone": 3.91, "with_it": 3.54}, "wavenumbers_cm-1": "48 55 60 76 97 105 112 133 146 153 173 186 211 222 252 258 312 326 348 367 434 460 481 503 519 525 572 593 622 641 721 736 770 773 776 816 817 836 848 871 904 915 918 941 967 1005 1017 1031 1047 1048 1067 1095 1118 1165 1183 1215 1256 1279 1281 1292 1350 1353 1354 1371 1385 1420 1427 1430 1441 1447 1455 2575 2734 2790 2937 2952 2964 2987 3007 3013 3030 3044 3044 3053 3059 3075 3081", "to_the_nearest_spectators_Å": ["H18–H(l) 1.97", "C2–H(l) 2.38"], "structure_Å": "Ru1 0.00 0.00 0.68; C2 -5.65 1.54 2.14; H3 -4.83 2.20 2.45; H4 -6.61 1.78 2.62; C5 -5.38 0.12 2.08; H6 -6.17 -0.55 2.41; C7 -4.05 -0.45 2.02; H8 -3.81 -1.35 2.59; C9 -2.98 0.29 1.38; H10 -1.96 -0.05 1.65; H11 -3.03 1.40 1.39; C12 3.31 2.02 4.35; H13 4.16 1.32 4.34; H14 3.70 3.01 4.66; H15 2.59 1.68 5.11; C16 2.66 2.12 2.96; H17 3.40 2.47 2.23; H18 1.85 2.86 2.99; C19 2.10 0.80 2.51; C20 3.00 -0.23 2.09; H21 4.07 -0.11 2.27; C22 2.46 -1.50 1.65; H23 3.13 -2.41 1.81; C24 1.02 -1.74 1.84; H25 0.65 -2.74 1.62; C26 0.24 -0.86 2.64; H27 -0.69 -1.19 3.13; C28 0.73 0.48 2.78; H29 0.13 1.22 3.32; Ru(s) -0.77 1.26 -1.50; Ru(s) 0.55 -1.21 -1.53; Ru(s) -2.04 -1.04 -0.68; Ru(s) 1.19 2.24 -0.13; Ru(s) 2.52 -0.12 -0.07; Ru(s) -5.97 1.49 0.05; Ru(s) -4.63 -0.88 0.03; Ru(s) -3.40 1.37 -0.73; Ru(s) 3.81 -2.45 -0.14; H(l) 1.31 4.67 2.45; H(l) -6.34 3.74 2.71"}}, "notes": ["Where a top lies below the reactants or the products, the barrier is only the rise to the higher of those."], "doubts": ["Some of these results are doubtful; see the notes after them."], "notes_on_the_results": {"doubts": ["Ru(CH2CHCHCH2)(PhEt)* has a ring that lies on the surface, and holds its Ru by only one carbon, so it's well on the way to splitting.", "Ru(CH2CHCHCH2)(PhEt)* on the clean face has a ring that lies on the slab, and holds its Ru by only one carbon, so it's well on the way to splitting.", "On a rigid slab the saddle has no imaginary mode, so its lowest one is left out of the rates."]}, "run_times": ["a search for a fragment's layers with the learned potential PET-MAD (190 atoms): 4,506 s on 16 vCPUs (AMD EPYC).", "anneals by molecular dynamics, and relaxations with a learned potential, and not DFT (136 atoms): 120 s on one shared H100.", "relaxations with a learned potential, and not DFT (136 atoms): 1 s on one shared H100.", "rev-vdW-DF2 relaxation of a slab in our DFT code, 4 runs (136 atoms): 433 to 1,230 s each on 16 vCPUs (AMD EPYC).", "rev-vdW-DF2 single point on a slab in our DFT code, with a search for lower electronic states, 4 runs (136 to 165 atoms): 95 to 757 s each on 16 vCPUs (AMD EPYC, Intel Xeon).", "a search for a fragment's poses with the learned potential PET-MAD (129 atoms): 3,362 s on 16 vCPUs (Intel Xeon).", "a search for a step's saddles with the learned potential PET-MAD, 2 runs (129 to 165 atoms): 2,225 to 2,550 s each on 16 vCPUs (AMD EPYC, Intel Xeon).", "a search for a fragment's poses among spectators with the learned potential PET-MAD (165 atoms): 4,113 s on 16 vCPUs (Intel Xeon).", "rev-vdW-DF2 search for a saddle and its ends in our DFT code, with the learned potential PET-MAD choosing the steps, 3 runs (165 atoms): 649 to 6,803 s each on 16 vCPUs (AMD EPYC, Intel Xeon).", "r²SCAN+rVV10 single point on a slab in our DFT code, with a search for lower electronic states, 2 runs (136 to 165 atoms): 442 to 467 s each on 16 vCPUs (Intel Xeon).", "optB88-vdW single point on a slab in our DFT code, with a search for lower electronic states, 2 runs (136 to 165 atoms): 86 to 110 s each on 16 vCPUs (AMD EPYC, Intel Xeon).", "RPBE single point on a slab in our DFT code, with a search for lower electronic states, 2 runs (136 to 165 atoms): 61 to 168 s each on 16 vCPUs (AMD EPYC, Intel Xeon).", "rev-vdW-DF2 force constants of an adsorbate by finite differences in our DFT code, 5 runs (165 atoms): 1,551 to 3,351 s each on 16 vCPUs (AMD EPYC, Intel Xeon)."]}